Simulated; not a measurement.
{"material": "ZnO with Na on 25% of the cation sites and B on 25% of the cation sites, stress-free", "wanted": "its permittivity, stiffness and piezoelectric constants", "series": ["ZnO with n Na on cation sites and n B on cation sites, in a cell of 48 formula units, stress-free: the number n changes", "ZnO with 12 Na on cation sites and 12 X on cation sites, in a cell of 48 formula units, stress-free: the element X changes"], "method": "Plane-wave PAW DFT in our DFT code, at 0 K, in a neutral periodic cell of 48 formula units, Zn24Na12B12O48, with a smooth cutoff centred at 570 eV (510 in HSE06). Structures were searched with the learned potential PET-MAD, and relaxed on the forces of r²SCAN+rVV10. The cations are in one fixed quasi-random arrangement. The cell's a and c are relaxed, and it keeps its hexagonal shape. Values in r²SCAN, PBEsol, LDA and HSE06 are each relaxed again in that functional, on its own lattice. Gaps are between the last filled and the first empty level on four k-points that include Γ, after a search for lower electronic states. Optical permittivities and Born charges are by perturbation theory, on k-points that our DFT code refines. The ions' harmonic response, the stiffness and the Berry phases are by finite differences on a shifted 2×2×2 k-mesh, and in HSE06 on those four points.", "definitions": "Permittivities are relative and at fixed strain, stiffnesses are at fixed field, and piezoelectric constants are the proper ones. All are those of one domain, with no part from moving walls, hopping defects or a change of phase. Axis 3 is c, from a cation to the anion that it bonds along c, and the tensors are averaged about it. d33f = e33/C33 and e31f = e31 − e33·C13/C33 are a clamped film's, kt² = e33²/(e33² + ε₀·ε33·C33), and the sound speed is the longitudinal one at open circuit. The effective polar frequency is that at which one vibration with all the Born charges' strength would give the ions' part of the permittivity. The shifts are means along axis 3, for a field or a strain along it, and linearity is tested only there. Coordinations are Hoppe's effective ones.", "known_errors": ["Mean errors of r²SCAN+rVV10 against measurements at room temperature, with marks that were set beforehand: undoped wurtzites' stiffness, 5% on 15 values (mark 10%); undoped wurtzites' piezoelectric constants, 17% on 6 values (mark 20%); undoped wurtzites' static permittivity, 8% on 5 values (mark 15%); d33 in wurtzite alloys other than AlScN, 57% on 4 values (mark 30%), which misses; their gain in d33, 37% on 6 changes with doping (mark 50%); wurtzites' optical permittivity, 12% on 11 values (mark 10%) and 37% on 5 changes with doping (mark 50%), which misses.", "For ZnO and its alloys alone, the sizes were off by these amounts: static permittivity +12 to +18% (2 values); constants e +9 to +43% (3 values); constants d +71 to +122% (2 values); stiffness −19 to +14% (5 values); optical permittivity +13 to +20% (7 values).", "Most alloys' measured values are films' or resonators', and laboratories differ by up to about half, so that error may not all be the method's. Strained films, GaN's piezoelectric constants and hosts other than AlN, GaN and ZnO weren't checked against measurements.", "Against denser k-meshes, in three alloys, the semilocal permittivities, stiffnesses and e33 moved by 0.2% at most, and the shears' e by under 2%.", "In 8 polar cells VASP, along our DFT code's patterns of shifts, differed on average by 12.6% in the ions' part of ε33, 1.2% in e33 and 0.3% in C33.", "In 12 nitride alloys, the standard deviation between two or three quasi-random arrangements was 0 to 8% in e33, 1 to 12% in d33f and 0 to 5% in ε33."], "doubts": ["Some of these results are doubtful; see the notes after them."], "phases": {"wurtzite": {"static_permittivity_33": {"r²SCAN+rVV10": 8.28, "LDA": 8.25}, "static_permittivity_11": {"r²SCAN+rVV10": 9.44, "LDA": 9.19}, "optical_permittivity_33": {"r²SCAN+rVV10": 3.27, "LDA": 3.55}, "optical_permittivity_11": {"r²SCAN+rVV10": 3.29, "LDA": 3.56}, "e33_C_per_m2": {"r²SCAN+rVV10": 1.05, "LDA": 0.96}, "e31_C_per_m2": {"r²SCAN+rVV10": -0.32, "LDA": -0.3}, "e15_C_per_m2": {"r²SCAN+rVV10": -0.37, "LDA": -0.38}, "d33_pm_per_V": {"r²SCAN+rVV10": 19.6, "LDA": 15.3}, "d31_pm_per_V": {"r²SCAN+rVV10": -7.8, "LDA": -6.2}, "d15_pm_per_V": {"r²SCAN+rVV10": -14.3, "LDA": -14.2}, "d33f_pm_per_V": {"r²SCAN+rVV10": 9.88, "LDA": 8.21}, "e31f_C_per_m2": {"r²SCAN+rVV10": -0.97, "LDA": -0.85}, "thickness_coupling_kt2_percent": {"r²SCAN+rVV10": 12.4, "LDA": 9.7}, "C33_GPa": {"r²SCAN+rVV10": 106, "LDA": 117}, "C11_GPa": {"r²SCAN+rVV10": 129, "LDA": 136}, "C12_GPa": {"r²SCAN+rVV10": 78, "LDA": 80}, "C13_GPa": {"r²SCAN+rVV10": 66, "LDA": 67}, "C44_GPa": {"r²SCAN+rVV10": 26, "LDA": 27}, "sound_speed_along_c_km_per_s": {"r²SCAN+rVV10": 5.34, "LDA": 5.43}, "gap_eV": {"r²SCAN+rVV10": 1.93, "LDA": 1.56}, "lattice_constants_A": {"r²SCAN+rVV10": [3.176, 5.121], "LDA": [3.139, 5.08]}, "no_value": {"r²SCAN": "It stayed polar, but distorted past our own limit of 0.40 Å rms. It ended with a mean buckling of 0.64 Å, 0 columns flat, and its atoms 0.42 Å rms sideways from their sites.", "PBEsol": "It stayed polar, but distorted past our own limit of 0.40 Å rms. It ended with a mean buckling of 0.64 Å, 0 columns flat, and its atoms 0.41 Å rms sideways from their sites.", "HSE06": "It stayed polar, but distorted past our own limit of 0.40 Å rms. It ended with a mean buckling of 0.64 Å, 0 columns flat, and its atoms 0.42 Å rms sideways from their sites."}, "what_explains_them_in_r²SCAN+rVV10": {"c_over_a": 1.612, "mean_u": 0.3793, "least_and_most_buckling_of_a_column_A": [0.28, 1.04], "volume_per_cation_site_A3": 22.37, "density_g_per_cm3": 4.241, "by_element": {"Zn": {"coordination": 3.7, "bond_A": 1.961, "bader_charge_e": 1.3, "born_charge_11_33_e": [2.01, 2.03], "shift_against_O_pm_per_MV_per_cm": 0.45, "shift_against_O_pm_per_percent_of_strain": 1.15}, "Na": {"coordination": 4.2, "bond_A": 2.245, "bader_charge_e": 0.86, "born_charge_11_33_e": [1.04, 1.09], "shift_against_O_pm_per_MV_per_cm": 0.38, "shift_against_O_pm_per_percent_of_strain": 1.7}, "B": {"coordination": 3.0, "bond_A": 1.393, "bader_charge_e": 2.41, "born_charge_11_33_e": [2.3, 2.11], "shift_against_O_pm_per_MV_per_cm": 0.11, "shift_against_O_pm_per_percent_of_strain": 0.16}, "O": {"coordination": 1.8, "bond_A": 1.554, "bader_charge_e": -1.47, "born_charge_11_33_e": [-1.84, -1.81]}}, "largest_shear_stress_that_the_held_shape_leaves_GPa": 1.5, "effective_polar_frequency_11_33_per_cm": [390, 417], "ions'_part_of_the_permittivity_33": {"linear": 5.01, "between fields of ±1 MV/cm": 5.02}, "with_the_ions_clamped": {"e33_C_per_m2": -0.39, "C33_GPa": 292}, "ions'_part_of_e33_C_per_m2": {"linear": 1.44, "between strains of ±0.5%": 1.44}}}}, "changes": {"from": "ZnO, stress-free", "the wurtzite phase's static permittivity along c": {"r²SCAN+rVV10": -1.24, "LDA": -1.86, "methods_agree_on_the_sign": "yes"}, "the wurtzite phase's e33, in C/m²": {"r²SCAN+rVV10": -0.28, "LDA": -0.36, "methods_agree_on_the_sign": "yes"}, "the wurtzite phase's d33 with its plane clamped, in pm/V": {"r²SCAN+rVV10": 3.93, "LDA": 2.7, "methods_agree_on_the_sign": "yes"}, "the wurtzite phase's thickness coupling kt², in %": {"r²SCAN+rVV10": 3.8, "LDA": 2.2, "methods_agree_on_the_sign": "yes"}, "the wurtzite phase's C33, in GPa": {"r²SCAN+rVV10": -117, "LDA": -122, "methods_agree_on_the_sign": "yes"}}, "r²SCAN+rVV10_structure_of_the_wurtzite_phase": {"cell_A": [[9.529, 0.0, 0.0], [0.0, 11.003, 0.0], [0.0, 0.0, 10.243]], "fractional_positions": {"Zn": "0.0015 0.9855 0.9920; 0.1959 0.2540 0.9999; 0.9883 0.0011 0.5044; 0.1727 0.2401 0.5064; 0.9979 0.1626 0.7589; 0.1521 0.4188 0.7493; 0.0224 0.6726 0.2358; 0.0133 0.5040 0.4962; 0.0020 0.6799 0.7396; 0.3511 0.1522 0.2438; 0.4961 0.4028 0.2591; 0.4902 0.2408 0.5086; 0.5102 0.8964 0.2455; 0.5186 0.9042 0.7394; 0.8435 0.2616 0.0185; 0.6563 0.9910 0.5133; 0.8365 0.2517 0.5000; 0.6776 0.1642 0.7577; 0.8325 0.4237 0.7477; 0.6726 0.4975 0.0304; 0.8432 0.9358 0.2637; 0.6445 0.5146 0.4807; 0.8279 0.7532 0.5103; 0.6691 0.6766 0.7365", "Na": "0.0328 0.1746 0.2380; 0.1671 0.4426 0.2475; 0.1868 0.8956 0.2170; 0.1467 0.9030 0.7542; 0.3602 0.9956 0.9638; 0.3097 0.9718 0.5077; 0.3480 0.1653 0.7449; 0.5117 0.4319 0.7662; 0.3125 0.5199 0.0249; 0.3211 0.6714 0.7140; 0.6561 0.0174 0.0145; 0.7712 0.7691 0.0087", "B": "0.9987 0.4744 0.0021; 0.2147 0.7595 0.9432; 0.0980 0.7678 0.4941; 0.5199 0.2687 0.9696; 0.4985 0.7389 0.9438; 0.3400 0.6422 0.3000; 0.3268 0.4501 0.5282; 0.4826 0.7648 0.4904; 0.6352 0.1456 0.2952; 0.8006 0.3981 0.2682; 0.7100 0.7144 0.2702; 0.8367 0.9316 0.7557", "O": "0.9924 0.9912 0.1719; 0.2294 0.2713 0.1785; 0.0010 0.1655 0.4512; 0.2006 0.4271 0.4608; 0.9541 0.9940 0.6955; 0.1539 0.2527 0.6952; 0.0106 0.1697 0.9526; 0.1146 0.4211 0.9407; 0.0104 0.5365 0.1143; 0.2220 0.6994 0.2576; 0.0079 0.6755 0.4377; 0.1147 0.8768 0.4338; 0.9934 0.5124 0.6814; 0.1416 0.7469 0.6169; 0.1328 0.6783 0.8802; 0.1770 0.8728 0.9778; 0.3768 0.9957 0.1778; 0.5524 0.2340 0.2415; 0.3335 0.1602 0.4377; 0.4578 0.4247 0.4656; 0.3477 0.9733 0.7248; 0.5356 0.2531 0.6819; 0.3999 0.2031 0.9519; 0.5149 0.3923 0.9923; 0.3837 0.5413 0.2339; 0.5984 0.7488 0.1966; 0.4051 0.6805 0.4205; 0.5102 0.8800 0.4417; 0.3218 0.4810 0.6566; 0.5174 0.7450 0.6214; 0.3572 0.7105 0.9578; 0.5452 0.8535 0.9266; 0.6724 0.0409 0.2324; 0.8634 0.3082 0.2011; 0.6671 0.1569 0.4314; 0.8317 0.4162 0.4059; 0.6993 0.9867 0.7058; 0.8384 0.2572 0.6918; 0.6555 0.2129 0.9497; 0.8610 0.4489 0.9470; 0.6948 0.4715 0.2192; 0.8412 0.7477 0.2186; 0.7001 0.6677 0.3973; 0.8202 0.9156 0.4469; 0.6916 0.5208 0.6632; 0.8334 0.7855 0.7049; 0.5945 0.6419 0.9204; 0.8423 0.9295 0.8927"}}, "notes_on_the_results": {"doubts": ["The wurtzite phase's softest strain has a modulus of 18 GPa in r²SCAN+rVV10 and 19 GPa in LDA, so the constants d that involve it are uncertain."]}, "run_times": ["one phase's search with PET-MAD, and its r²SCAN+rVV10 relaxations in our DFT code, 2 runs (96 atoms): 255 to 492 s each on 8 vCPUs (Intel Xeon).", "r²SCAN+rVV10 relaxations and responses to fields and strains, for 1 phase, in our DFT code (96 atoms): 15,525 s on 16 vCPUs (Intel Xeon).", "the phases relaxed again in r²SCAN, in our DFT code, with steps from PET-MAD (96 atoms): 73 s on 8 vCPUs (AMD EPYC).", "the phases relaxed again in PBEsol, in our DFT code, with steps from PET-MAD (96 atoms): 289 s on 8 vCPUs (Intel Xeon).", "the phases relaxed again in LDA, in our DFT code, with steps from PET-MAD (96 atoms): 37 s on 8 vCPUs (AMD EPYC).", "LDA relaxations and responses to fields and strains, for 1 phase, in our DFT code (96 atoms): 1,831 s on 16 vCPUs (Intel Xeon 6975P-C).", "HSE06 relaxations and responses to fields and strains, for 1 phase, in our DFT code (96 atoms): 246 s on one H100."]}